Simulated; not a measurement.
{"formula": "Li4CoPdO6", "space_group": "C2", "property": "band gap", "method": {"name": "HSE06, without phonons or spin–orbit coupling", "program": "dft", "known_error": "In our tests on 44 magnetic insulators of 3d metals, HSE06 missed the measured gap, mostly an edge of absorption, by 0.7 eV on average, and was usually too wide."}, "notes": ["Whether the gap is direct is judged in the zone of the magnetic cell, which is twice as large as the crystal's primitive cell and folds its bands.", "Excitations within a partly filled d shell can absorb light far below this gap.", "The remaining notes are on the crystal's structure and ground state.", "r²SCAN+U can choose the wrong magnetic order, or give one to a crystal that really has none."], "values": {"band_gap_eV": 2.72, "gap_type": "indirect", "least_direct_gap_eV": 2.78, "sizes_of_the_largest_moments_within_atomic_spheres_μB": {"Co": 1.03}}, "structure": {"cell": {"a": 4.976, "b": 8.659, "c": 5.019, "beta": 109.54}, "sites": [["Li", "2a", 0, 0, 0], ["Li", "2a", 0, 0.3276, 0], ["Li", "2a", 0, 0.6722, 0], ["Li", "2b", 0, 0.1653, 0.5], ["Co", "2b", 0, 0.8328, 0.5], ["Pd", "2b", 0, 0.4998, 0.5], ["O", "4c", 0.223, 0.6742, 0.7312], ["O", "4c", 0.2371, 0.8372, 0.2746], ["O", "4c", 0.2399, 0.9851, 0.7291]], "relaxed_in": "r²SCAN+U (U = 2.3 eV on Co)", "starting_structure": "a calculated one from the Open Quantum Materials Database"}, "ground_state": {"method": "r²SCAN+U", "program": "dft", "energy_above_hull_meV_per_atom": 9, "band_gap_eV": 1.45, "magnetic_order": "antiferromagnetic"}, "run_times": {"this_property": ["HSE06 single point with band energies (24 atoms, 40 k-points, bands at 5 k-points, spin-polarised): 1.9 min on 16 vCPUs (Intel Xeon)."]}}